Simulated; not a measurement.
{"fragment": "AlH3(N(CH3)3)", "formula": "AlC3H12N", "face": "Ru(0001)", "about": "Part of a network of reactions for the thermal atomic layer deposition of Ru on itself. The slab was cut from the crystal at rev-vdW-DF2's lattice (a = 2.711, c = 4.276 Å), and is 6.4 Å thick, with its lowest 50% of atoms held. In rev-vdW-DF2's tests of this slab with Cl, CO and an adatom, a finer k-mesh than the energies' moved an energy of adsorption by up to 0.01 eV (0.5%), a wider cell (where the site was the same) by 0.01 eV (0.6%), and more held layers by 0.07 eV (3.3%), where the percentages are of those energies' mean size.", "method": "Plane-wave PAW DFT. rev-vdW-DF2 made the structures and vibrations, from starts that learned potentials proposed, and r²SCAN+rVV10, optB88-vdW and RPBE are single points on those structures. optB88-vdW is close kin to rev-vdW-DF2, so their agreement shows little, and RPBE has no dispersion, so it binds large fragments too weakly. A star marks what is adsorbed. Each fragment is alone in its cell on a clean face, where a film that grows is crowded and rough. Energies are electronic, with no zero-point energy unless they say so. The slab is Ru64, with its lowest 32 atoms held, in a cell of 1.02 nm² by 25 Å, with a dipole correction. Its k-mesh is 2×2 shifted for structures and 3×3 shifted for energies, which are extrapolated from a Gaussian smearing of 0.2 eV. Each energy had a search for lower electronic states. rev-vdW-DF2's also tested for a magnet, and the other methods have spin only where it found one. Free molecules and solids were relaxed in rev-vdW-DF2 too, in cells and meshes of their own, and each method has one cutoff for them and the slab. Atoms count as bonded within 1.22 times the sum of their covalent radii plus 0.1 Å, and hollows of different stacking aren't told apart. Wavenumbers are with the slab held still, so by the reduced mass the stretch of a bond to one of its atoms is too low, by up to about half where that atom is much the lighter.", "search": "The learned potential PET-MAD relaxed 112 starts, which were made by bringing the free molecule down onto the face, and as that could put its centre on the slab, 72 more that were docked. It then tried 96 changes to the lowest. Another learned potential relaxed 144 more starts. DFT relaxed 2 of the proposed structures.", "known_errors": ["Against 9 binding energies of H, O and small molecules on Ru, Rh and Ir, derived from measurements, the mean absolute error was 0.33 eV (29% of the mean size) in rev-vdW-DF2, 0.49 (43%) in r²SCAN+rVV10, 0.33 (29%) in optB88-vdW and 0.29 (25%) in RPBE. In rev-vdW-DF2, all of them were too strong. RPBE's error is mostly that of NH₃ and two alkanes, which it binds too weakly or not at all. In rev-vdW-DF2, 7 differences between them of over 0.2 eV (0.61 on average) were 25% off, and 100% had the right sign. So rev-vdW-DF2 missed our pass mark (0.2 eV and 25%, with differences under 50% off and 85% right in sign). Trends between faces are barely tested. No measured case had a halogen, a precursor or a large ligand, or was on Mo or a compound.", "In all 26 whole reactions that were checked against tabulated enthalpies (of metal halides, carbonyls and RuO₄), all four methods put the way from the gaseous precursor to the film too far uphill, by a mean 1.6 to 1.9 eV a molecule (47% to 57% of the mean size). Their spread doesn't show this error, and how it's shared among the steps is unknown.", "A random 75 early fragments were searched again, about three times as hard and from another seed. In rev-vdW-DF2 that found a state over 0.1 eV lower (3% of a mean formation energy) in 6 of them, by at most 0.8 eV. The larger ones among them had had about 50 to 65 starts on PET-MAD, where later ones have 112."], "first_starts_that_became_something_else_on_PET-MAD": {"AlH2(N(CH3)3)* + H*": 38, "AlH(N(CH3)3)* + 2 H*": 3}, "adsorption_energy_eV": {"reaction": "AlH3(N(CH3)3)(g) → AlH3(N(CH3)3)*", "rev-vdW-DF2": -4.16, "r²SCAN+rVV10": -4.76, "optB88-vdW": -3.97, "RPBE": -3.03, "range": "1.73 eV, 43% of their mean size (0.79 eV without RPBE)", "signs": "agree"}, "formation_energy_eV": {"reaction": "Al(solid) + 3 CH4(g) + NH3(g) → AlH3(N(CH3)3)* + 1.5 H2(g)", "rev-vdW-DF2": -1.56, "r²SCAN+rVV10": -1.83, "optB88-vdW": -1.58, "RPBE": 0.34, "range": "2.17 eV, 163% of their mean size (0.27 eV without RPBE)", "signs": "differ, but only by RPBE's"}, "desorption": {"about": "Whole, by detailed balance with an ideal gas, assuming that every collision sticks with no barrier, on 15 sites a nm². It may react sooner. The adsorbate's atoms vibrate harmonically on a rigid slab, with imaginary modes and those under 50 cm⁻¹ raised to that, which understates the entropy of what is loosely bound.", "°C": [200, 300, 400], "rev-vdW-DF2_zero_point_change_on_adsorbing_eV": 0.05, "free_energy_of_adsorption_at_10_Pa_eV": {"rev-vdW-DF2": [-2.81, -2.55, -2.28], "r²SCAN+rVV10": [-3.41, -3.14, -2.88], "optB88-vdW": [-2.62, -2.35, -2.08], "RPBE": [-1.68, -1.41, -1.15]}, "log10_rate_constant_per_s": {"rev-vdW-DF2": [-26.0, -18.5, -13.2], "r²SCAN+rVV10": [-32.4, -23.8, -17.7], "optB88-vdW": [-24.0, -16.8, -11.7], "RPBE": [-14.0, -8.5, -4.7], "range": [18.4, 15.3, 13.0], "range_without_RPBE": [8.4, 7.0, 6.0]}}, "in_rev-vdW-DF2": {"bonded": "Al to 3 Ru; H to 1 Ru (×3)", "bonds_to_the_slab_Å": {"Al1–Ru(s)": [2.44, 2.44, 2.44], "H15–Ru(s)": [1.71], "H16–Ru(s)": [1.71], "H17–Ru(s)": [1.71]}, "own_bonds_Å": {"Al1–N6": 2.0, "C2–N6": 1.49, "N6–C7": 1.49, "N6–C11": 1.49, "Al1–H15": 1.86, "Al1–H16": 1.86, "Al1–H17": 1.87}, "bader_charge_e": 0.79, "bader_charges_e": {"Al1": 2.15, "C2": 0.28, "N6": -1.15, "C7": 0.27, "C11": 0.28}, "work_function_eV": {"clean": 5.3, "with_it": 2.93}, "d_band_centre_of_the_bonded_atoms_when_clean_eV": -1.46, "largest_move_of_a_slab_atom_Å": 0.12, "wavenumbers_cm-1": "51 56 62 155 164 168 229 272 273 283 285 370 371 406 409 411 413 549 799 840 861 868 977 977 1037 1085 1086 1225 1226 1227 1395 1395 1426 1435 1435 1435 1454 1455 1465 1623 1632 1645 2932 2933 2938 3017 3017 3018 3042 3043 3044", "poses_and_their_eV_above_it_on_the_structures_mesh": [["Al to 3 Ru; H to 1 Ru (×3)", 0.0], ["Al to 3 Ru; H to 1 Ru (×3)", 0.1]], "structure_Å": "Al1 0.00 0.00 1.84; C2 0.04 -1.40 4.32; H3 0.93 -1.91 3.93; H4 -0.86 -1.92 3.95; H5 0.05 -1.42 5.42; N6 0.02 0.00 3.84; C7 1.25 0.72 4.30; H8 1.28 0.73 5.40; H9 2.13 0.20 3.91; H10 1.23 1.74 3.92; C11 -1.19 0.70 4.33; H12 -1.20 1.73 3.95; H13 -2.09 0.18 3.97; H14 -1.20 0.72 5.44; H15 -1.61 -0.93 1.76; H16 -0.01 1.86 1.76; H17 1.61 -0.94 1.75; Ru(s) -1.45 -0.84 0.06; Ru(s) 0.00 1.67 0.06; Ru(s) 1.44 -0.83 0.05"}, "run_times": ["a search for a fragment's poses with the learned potential PET-MAD (81 atoms): 772 s on 16 vCPUs (AMD EPYC).", "relaxations with a learned potential, and not DFT (81 atoms): 33 s on one shared H100.", "rev-vdW-DF2 relaxation of a slab, 3 runs (64 to 81 atoms): 29 to 171 s each on 16 vCPUs (AMD EPYC, Intel Xeon).", "rev-vdW-DF2 single point on a slab, with a search for lower electronic states, 3 runs (64 to 81 atoms): 18 to 330 s each on 16 vCPUs (AMD EPYC).", "r²SCAN+rVV10 single point on a slab, with a search for lower electronic states, 2 runs (64 to 81 atoms): 115 to 158 s each on 16 vCPUs (AMD EPYC).", "optB88-vdW single point on a slab, with a search for lower electronic states, 2 runs (64 to 81 atoms): 35 to 66 s each on 16 vCPUs (AMD EPYC).", "RPBE single point on a slab, with a search for lower electronic states, 2 runs (64 to 81 atoms): 31 to 345 s each on 16 vCPUs (AMD EPYC, Intel Xeon).", "rev-vdW-DF2 force constants of an adsorbate by finite differences in the DFT code, 3 runs (81 atoms): 573 to 1,631 s each on 16 vCPUs (Intel Xeon)."]}